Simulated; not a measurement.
{"material": "amorphous SiO₂/largely crystalline HfO₂ with an oxide layer of 50% In and 50% La, at 10.9×10¹⁴ cations/cm²", "family": "thinner and thicker dipole layers between amorphous silica and largely crystalline hafnia", "design": {"dopant": "In", "codopant": "La", "share": 50, "cations": 12}, "added_cations_1e14_per_cm2": {"In": 5.44, "La": 5.44}, "method": "Learned potentials made this structure. NEP89 quenched the two films, and PET-MAD relaxed them, and then, with every mass set to 25 u, melted the middle of the stack at 5000 K, held it at 3200 K for 4.5 ps, cooled it to 1400 K in 9 ps and then to 100 K, and relaxed it. r²SCAN at 500 eV (PAW, Γ point, dipole correction) then relaxed it for up to 12 steps, towards 0.12 eV/Å. Atoms tagged 0 stayed where the potentials put them, and those tagged 2 moved as one body. The undoped stacks' and crystalline oxides' values were calculated beforehand in the DFT code, with the same PAW files. A threshold shift is the vacuum step of a blank, which is the same stack with a layer of HfO₂, less this stack's. The blank's layer has as many cations as this one. What HSE06 adds to the blank is taken from a blank with eight. No cell was tested for whether bonds still join the silica to the hafnia.", "check_against_measurements": "At this dose the method failed its check. With La, Al and Y, mean shifts from the blank were 0.37 V off, where predicting no shift gives 0.29, though the three came out in the measured order. From the stack with no layer, which wasn't the check's zero, they were 0.20 V off. The measured values were interpolated or scaled from other doses, and the other elements and quantities are unchecked at this one. No measured shift was compared for In. Measured with La alone, in other stacks: −55 mV for each 10¹⁴/cm² (Suarez-Segovia et al., IEEE Electron Device Letters), and −0.35 V from a cap of unknown dose (Sato et al., VLSI Symposium 2008).", "limits": "There is no silicon channel, gate metal or fixed charge, and the layer was put at the interface by hand. The potentials have no explicit long-range electrostatics. PET-MAD's energies favour large dipoles more than r²SCAN's do, so it probably exaggerates differences between layers. The slab's free faces can set its gap. The melt's height is fixed by an assumed volume for each oxide, which the added thickness mostly repeats.", "note": "This is one small glass. Its step scatters from glass to glass by 0.6 to 1.2 V, depending on the layer, so only the mean of many is a prediction. A state's shares are as the DFT code divides it among the atoms, and another division would give other shares.", "zero_of_the_shifts": "The blank only adds HfO₂ to HfO₂, which should shift nothing, yet its vacuum step lies 0.41 ± 0.05 V from that of the stack with no layer, for an unknown cause. So the zero of these shifts is unsure by about that much, and those from the blank were mostly more negative than the measured ones.", "threshold_shift_of_all_cells_V": {"mean": -0.712, "standard_error": 0.066, "cells": 126, "mean_from_the_stack_with_no_layer": -0.309}, "r2SCAN": {"vacuum_step_hafnia_less_silica_eV": -1.431, "slab_gap_eV": 2.993, "highest_filled_state_shares": {"O": 0.93, "Si": 0.0, "Hf": 0.04, "In": 0.02, "La": 0.0}, "lowest_empty_state_shares": {"O": 0.54, "Si": 0.04, "Hf": 0.02, "In": 0.34, "La": 0.07}, "threshold_shift_V": 0.334, "largest_force_left_eV_per_angstrom": 0.642, "dopants": {"In": {"effective_coordination_number": 5.01, "oxygen_bond_angstrom": 2.144, "share_of_its_oxygens_on_Si": 0.48, "share_of_its_oxygens_on_Hf": 0.48}, "La": {"effective_coordination_number": 5.64, "oxygen_bond_angstrom": 2.451, "share_of_its_oxygens_on_Si": 0.55, "share_of_its_oxygens_on_Hf": 0.41}}, "Si_O_Si_bridges": 38, "oxygens_on_one_Si": 20, "O_O_bonds": 0}, "structure_from_the_learned_potentials": {"cell_angstrom": [10.5, 10.5, 31.0], "elements": "O O Si O Si Si Si O O O O Si O O O O O O O Si O Si O Si O Si Si O O Si O Si O O O O O Si O O Si O Si Si O O Si O O O O Si Si O O O Si O Si O O O O O O O O Si O Si Si O O O O O Hf O O Hf Hf Hf O O Hf O O O O O Hf O O Hf Hf Hf Hf O O O O O Hf O Hf O O O Hf O O O O O O O Hf Hf Hf Hf Hf O Hf Hf O O O O O O Hf O O Hf O O O Hf O O Hf O O O O In La La O O O In La O O O O In O O La O O O O O La La O O O In In In", "tags": "101011100100100101101010100100100100001110111010000001001110011101100010112121111111211222211212121111211221211222221111112121111111211112211111111111111111111111111111111111", "positions_angstrom": [[3.416, 1.581, 10.069], [4.858, 1.587, 7.62], [3.888, 8.118, 9.944], [4.294, 5.002, 6.699], [9.292, 3.519, 12.521], [3.239, 0.226, 10.915], [4.845, 1.715, 17.415], [9.667, 4.363, 6.103], [8.791, 8.791, 8.246], [10.268, 3.118, 13.735], [9.619, 6.216, 7.766], [8.195, 3.984, 6.724], [3.236, 7.252, 11.112], [8.882, 0.385, 5.152], [7.023, 5.058, 6.368], [7.923, 5.802, 10.23], [2.601, 3.229, 5.887], [7.407, 0.097, 14.575], [8.9, 2.133, 11.68], [2.325, 1.642, 5.988], [5.322, 5.133, 13.985], [7.65, 1.052, 5.998], [8.335, 2.079, 15.978], [9.894, 7.629, 8.503], [6.227, 2.608, 14.574], [5.708, 5.776, 6.956], [1.197, 8.036, 6.227], [9.968, 4.74, 11.557], [0.794, 8.129, 7.824], [0.125, 5.529, 6.673], [5.435, 8.648, 10.214], [8.999, 10.402, 8.252], [2.305, 1.253, 7.591], [2.176, 0.263, 12.12], [0.942, 1.291, 5.245], [7.701, 0.554, 7.55], [5.988, 5.991, 8.543], [3.509, 1.893, 8.498], [7.118, 0.186, 11.078], [6.214, 8.743, 12.687], [2.859, 0.72, 13.576], [0.524, 9.231, 5.374], [5.915, 9.647, 11.381], [6.976, 1.425, 15.371], [9.249, 10.091, 12.476], [8.339, 3.732, 8.321], [3.829, 5.603, 14.51], [3.242, 3.494, 8.507], [4.696, 9.592, 7.064], [5.389, 7.23, 6.294], [7.774, 2.646, 5.945], [4.857, 0.524, 6.362], [4.173, 8.086, 6.971], [6.221, 3.794, 10.215], [3.883, 7.493, 8.465], [3.593, 0.827, 5.379], [7.072, 4.782, 9.283], [4.693, 0.177, 11.685], [9.227, 6.156, 11.086], [1.544, 5.079, 7.333], [6.196, 0.616, 5.464], [3.616, 7.216, 14.314], [1.633, 0.963, 14.603], [10.129, 7.166, 10.1], [0.556, 6.672, 5.606], [9.322, 0.344, 9.788], [7.826, 4.11, 12.965], [10.387, 0.167, 5.732], [2.803, 8.039, 6.111], [2.924, 4.26, 7.102], [8.708, 0.561, 11.276], [10.269, 0.291, 7.342], [6.038, 1.202, 20.389], [8.407, 0.908, 22.998], [6.116, 4.55, 24.024], [3.005, 9.519, 9.898], [1.841, 6.296, 25.001], [5.039, 6.247, 22.717], [3.569, 1.266, 21.152], [1.114, 6.069, 21.37], [5.78, 6.839, 19.925], [4.734, 10.06, 20.398], [9.985, 8.421, 19.026], [8.55, 8.106, 23.019], [9.526, 1.047, 24.779], [0.6, 4.147, 21.467], [7.535, 7.4, 19.019], [6.114, 1.049, 24.032], [8.312, 2.797, 25.126], [3.171, 8.047, 24.963], [7.004, 6.302, 23.406], [4.635, 8.013, 21.106], [3.473, 4.218, 21.207], [1.841, 9.793, 25.005], [4.17, 8.031, 23.138], [7.004, 2.798, 23.407], [1.829, 2.642, 21.141], [8.31, 6.291, 25.122], [8.99, 3.987, 19.023], [9.664, 6.161, 20.541], [0.988, 1.198, 22.206], [2.752, 9.346, 20.003], [9.528, 4.548, 24.766], [4.236, 0.686, 18.545], [4.871, 3.011, 20.15], [3.167, 1.045, 24.952], [0.09, 2.789, 24.063], [7.331, 6.566, 21.409], [7.004, 9.799, 23.41], [8.459, 4.689, 22.962], [2.531, 6.312, 23.017], [8.31, 9.793, 25.132], [0.089, 6.295, 24.066], [0.088, 9.793, 24.074], [6.114, 8.049, 24.033], [0.801, 4.542, 25.839], [4.111, 4.538, 23.132], [4.122, 1.144, 23.189], [10.206, 10.321, 18.426], [8.209, 4.668, 20.775], [3.261, 8.231, 18.282], [0.761, 8.513, 14.225], [9.526, 8.047, 24.775], [8.943, 8.1, 20.894], [3.169, 4.549, 24.951], [2.712, 2.82, 23.176], [5.314, 8.788, 18.907], [2.59, 9.669, 23.05], [0.21, 1.598, 17.089], [0.486, 8.038, 21.64], [9.463, 3.26, 17.266], [5.019, 9.912, 22.58], [0.801, 1.048, 25.848], [8.049, 0.875, 20.76], [8.532, 4.845, 16.313], [1.043, 1.023, 19.682], [2.829, 3.138, 19.106], [1.84, 2.794, 24.999], [0.8, 8.042, 25.846], [7.24, 9.542, 21.277], [1.243, 9.972, 21.351], [4.249, 6.398, 18.646], [1.661, 6.133, 19.508], [5.183, 2.824, 22.459], [2.616, 5.065, 13.526], [5.176, 8.609, 14.595], [5.515, 3.114, 12.281], [9.945, 0.401, 14.874], [8.415, 0.696, 18.78], [9.718, 10.102, 20.776], [4.206, 8.703, 16.544], [7.147, 4.548, 14.9], [1.572, 7.094, 12.616], [5.449, 2.992, 18.182], [9.143, 6.99, 12.474], [6.012, 0.881, 16.596], [3.501, 4.944, 15.957], [2.219, 8.76, 15.623], [7.076, 7.894, 15.166], [3.544, 2.063, 16.485], [1.879, 3.31, 14.98], [1.909, 7.141, 17.152], [0.722, 4.312, 17.06], [7.808, 2.799, 21.448], [3.572, 2.157, 13.36], [3.635, 9.945, 14.201], [10.199, 6.419, 18.032], [7.136, 9.096, 17.352], [9.334, 9.612, 16.691], [1.726, 9.783, 17.474], [6.167, 4.677, 20.218], [2.219, 1.339, 17.976], [8.145, 8.519, 13.449], [2.741, 5.028, 17.983]]}, "structure_after_r2SCAN": {"cell_angstrom": [10.5, 10.5, 31.0], "elements": "O O Si O Si Si Si O O O O Si O O O O O O O Si O Si O Si O Si Si O O Si O Si O O O O O Si O O Si O Si Si O O Si O O O O Si Si O O O Si O Si O O O O O O O O Si O Si Si O O O O O Hf O O Hf Hf Hf O O Hf O O O O O Hf O O Hf Hf Hf Hf O O O O O Hf O Hf O O O Hf O O O O O O O Hf Hf Hf Hf Hf O Hf Hf O O O O O O Hf O O Hf O O O Hf O O Hf O O O O In La La O O O In La O O O O In O O La O O O O O La La O O O In In In", "tags": "101011100100100101101010100100100100001110111010000001001110011101100010112121111111211222211212121111211221211222221111112121111111211112211111111111111111111111111111111111", "positions_angstrom": [[3.413, 1.562, 10.049], [4.858, 1.587, 7.62], [3.987, 8.119, 9.933], [4.294, 5.002, 6.699], [9.446, 3.564, 12.447], [3.302, 0.209, 10.894], [5.204, 2.029, 17.205], [9.667, 4.363, 6.103], [8.791, 8.791, 8.246], [10.486, 3.193, 13.626], [9.619, 6.216, 7.766], [8.195, 3.984, 6.724], [3.437, 7.207, 11.115], [8.882, 0.385, 5.152], [7.023, 5.058, 6.368], [7.975, 5.81, 10.209], [2.601, 3.229, 5.887], [7.593, 0.31, 14.364], [9.053, 2.133, 11.696], [2.325, 1.642, 5.988], [5.603, 5.421, 14.01], [7.65, 1.052, 5.998], [8.562, 2.362, 15.731], [9.894, 7.629, 8.503], [6.336, 2.79, 14.505], [5.708, 5.776, 6.956], [1.197, 8.036, 6.227], [10.09, 4.734, 11.426], [0.794, 8.129, 7.824], [0.125, 5.529, 6.673], [5.53, 8.685, 10.109], [8.999, 10.402, 8.252], [2.305, 1.253, 7.591], [2.265, 0.307, 12.113], [0.942, 1.291, 5.245], [7.701, 0.554, 7.55], [5.988, 5.991, 8.543], [3.509, 1.893, 8.498], [7.215, 0.207, 11.0], [6.357, 8.753, 12.578], [3.042, 0.814, 13.499], [0.524, 9.231, 5.374], [6.014, 9.672, 11.291], [7.202, 1.618, 15.202], [9.395, 10.087, 12.342], [8.339, 3.732, 8.321], [4.054, 5.751, 14.426], [3.242, 3.494, 8.507], [4.696, 9.592, 7.064], [5.389, 7.23, 6.294], [7.774, 2.646, 5.945], [4.857, 0.524, 6.362], [4.173, 8.086, 6.971], [6.24, 3.823, 10.208], [3.883, 7.493, 8.465], [3.593, 0.827, 5.379], [7.096, 4.795, 9.275], [4.763, 0.138, 11.616], [9.304, 6.138, 11.045], [1.544, 5.079, 7.333], [6.196, 0.616, 5.464], [3.713, 7.33, 14.198], [1.873, 1.048, 14.59], [10.165, 7.192, 10.078], [0.556, 6.672, 5.606], [9.398, 0.399, 9.736], [8.017, 4.19, 12.914], [10.387, 0.167, 5.732], [2.803, 8.039, 6.111], [2.924, 4.26, 7.102], [8.786, 0.602, 11.217], [10.269, 0.291, 7.342], [6.47, 1.612, 20.114], [8.792, 1.342, 22.702], [6.498, 5.0, 23.759], [3.028, 9.468, 9.929], [2.224, 6.746, 24.736], [5.418, 6.683, 22.476], [3.962, 1.7, 20.918], [1.46, 6.582, 21.181], [6.074, 7.133, 19.66], [5.128, 10.426, 20.133], [9.985, 8.792, 18.674], [8.918, 8.559, 22.783], [9.909, 1.498, 24.514], [1.027, 4.636, 21.18], [7.725, 7.374, 18.528], [6.497, 1.5, 23.767], [8.695, 3.248, 24.861], [3.553, 8.498, 24.698], [7.386, 6.752, 23.141], [4.928, 8.399, 20.848], [3.876, 4.627, 20.948], [2.224, 10.244, 24.74], [4.557, 8.471, 22.877], [7.387, 3.249, 23.142], [2.219, 3.101, 20.88], [8.693, 6.742, 24.856], [9.355, 4.598, 18.814], [10.022, 6.635, 20.362], [1.337, 1.675, 21.973], [3.109, 9.776, 19.8], [9.91, 4.998, 24.501], [4.591, 1.082, 18.399], [5.231, 3.385, 19.878], [3.549, 1.496, 24.687], [0.472, 3.24, 23.798], [7.669, 7.06, 21.137], [7.387, 10.25, 23.144], [8.845, 5.164, 22.708], [2.902, 6.77, 22.764], [8.692, 10.244, 24.867], [0.471, 6.746, 23.8], [0.471, 10.244, 23.809], [6.496, 8.5, 23.768], [1.184, 4.993, 25.574], [4.501, 4.964, 22.869], [4.502, 1.573, 22.932], [10.525, 10.705, 18.156], [8.543, 5.156, 20.538], [3.417, 8.408, 18.224], [0.92, 8.599, 14.116], [9.909, 8.498, 24.51], [9.324, 8.567, 20.669], [3.551, 5.0, 24.686], [3.097, 3.263, 22.923], [5.658, 9.112, 18.685], [2.982, 10.141, 22.794], [0.608, 1.925, 16.775], [0.81, 8.562, 21.399], [9.68, 3.349, 17.243], [5.42, 10.34, 22.307], [1.183, 1.498, 25.583], [8.462, 1.397, 20.508], [8.848, 5.023, 16.213], [1.445, 1.452, 19.472], [3.194, 3.492, 18.891], [2.222, 3.245, 24.734], [1.182, 8.492, 25.581], [7.653, 9.978, 20.968], [1.62, 10.473, 21.102], [4.557, 6.66, 18.416], [2.162, 6.793, 19.397], [5.574, 3.248, 22.205], [3.019, 5.066, 13.351], [5.313, 8.656, 14.472], [5.438, 3.511, 12.307], [10.109, 0.7, 14.545], [9.147, 1.81, 18.598], [10.083, 10.567, 20.384], [4.376, 8.846, 16.427], [7.414, 4.624, 14.87], [1.713, 7.14, 12.566], [5.818, 3.342, 17.9], [9.258, 6.951, 12.447], [6.359, 1.08, 16.513], [3.656, 5.118, 15.848], [2.387, 8.974, 15.509], [7.264, 7.999, 15.02], [3.892, 2.281, 16.27], [2.067, 3.438, 14.936], [2.075, 7.392, 16.98], [0.979, 4.55, 17.023], [8.21, 3.273, 21.217], [3.72, 2.244, 13.221], [3.838, 10.055, 14.112], [10.263, 6.592, 17.803], [7.346, 9.174, 17.059], [9.44, 10.183, 16.534], [1.916, 10.051, 17.38], [6.505, 5.044, 20.02], [2.586, 1.606, 17.776], [8.31, 8.562, 13.304], [2.929, 5.352, 17.83]]}, "run_times": ["melt and quench of 2 cells with the learned potential PET-MAD, 64 runs (174 atoms): 2,218 to 4,965 s each on 4 vCPUs (AMD EPYC, Intel Xeon).", "r²SCAN relaxation, 128 runs (174 atoms): 149 to 1,180 s each on 16 vCPUs (AMD EPYC, Intel Xeon).", "HSE06 single point, 4 runs (174 atoms): 470 to 795 s each on 16 vCPUs (AMD EPYC, Intel Xeon)."]}